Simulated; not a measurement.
{"formula": "AgCuAsS4", "space_group": "I-4", "property": "magnetic ground state among collinear orders", "method": {"name": "r²SCAN", "program": "dft", "known_error": "On metals with no moment on V to Ni or in an f shell in our tests, it told rightly whether a magnet has a net moment or is an antiferromagnet in 4 of 7, gave moments to 7 of 18 that have no magnetic order, and made weak magnets' moments several times too large. Its competing phases and elements may have used any of our builds. Put on one zero, their energies agreed within 0.13 meV per atom in nine of ten, but about one magnetic run in fifty ended in another state."}, "notes": ["The moments are spins alone, and a site's is that within a sphere whose radius is about 0.4 of its atom's shortest bond."], "caution": "Some of these results are doubtful; see the notes after them.", "values": {"magnetic_order": "ferromagnetic", "kind_of_order_is_decided_in_this_method": true, "net_moment_μB_per_formula_unit": 0.87, "magnetisation_T": 0.064, "site_moments_μB": {"Ag": 0.09, "Cu": 0.25, "S": 0.08}, "spin_polarisation_at_fermi_level_percent": -35, "list_of_orders": [{"order": "parallel spins", "energy_meV_per_magnetic_atom": 0}, {"order": "spins opposed in 3/4 of the Cu–Cu pairs at 5.93 Å", "energy_meV_per_magnetic_atom": 8.1}, {"order": "spins opposed in all of the Cu–Cu pairs at 5.93 Å", "energy_meV_per_magnetic_atom": 10.6}, {"order": "no moments", "energy_meV_per_magnetic_atom": 14.5}]}, "structure": {"cell": {"a": 5.933, "c": 8.975}, "sites": [["Ag", "2a", 0, 0, 0], ["Cu", "2b", 0, 0, 0.5], ["As", "2c", 0, 0.5, 0.25], ["S", "8g", 0.2063, 0.2581, 0.3744]], "relaxed_in": "r²SCAN", "starting_structure": "a calculated one from the Alexandria database"}, "ground_state": {"method": "r²SCAN", "program": "dft", "energy_above_hull_meV_per_atom": 91}, "notes_on_the_results": {"notes": ["By their coarse meshes of k-points, the list's energies can be several meV off.", "The polarisation is averaged over about 0.1 eV, and is negative since it favours the minority spin.", "DFT often gives a metal weak moments that the real one lacks, so this one's may not be real.", "This is the lowest state found from eight collinear starts. The list's distances and energies, per Cu, are from rougher runs with fewer k-points, on the structure relaxed from parallel spins. With the full k-points, and relaxed only where that promised a gain, the best other state of short period (spins opposed in all of the pairs at 5.93 Å) lies 9.1 meV per Cu higher. An order that turns over less often, as with two layers up and two down, or unevenly, as with one spin in four, lies closer to parallel spins, at +8.4 meV per Cu with the full k-points, but isn't counted as the best other state.", "It isn't a half-metal: the majority spin has a gap of 1.73 eV, but the Fermi level lies 0.11 eV below it."]}}